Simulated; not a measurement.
{"formula": "Co2MnAl", "space_group": "Fm-3m", "property": "surface energy and work function", "of": {"face": "(1 1 1)", "terminations": ["Co, with Al at 0.82 Å beneath it as cut", "Mn, with Co at 0.82 Å beneath it as cut"]}, "method": {"name": "r²SCAN on a slab", "program": "dft", "known_error": "In our r²SCAN tests on four faces of Fe and Ni, work functions were 0.25 to 1.0 eV too low, and Fe's mean surface energy matched measurement; other magnets' are untested."}, "notes": ["The slab was started in the crystal's magnetic order, and no other was tried at the face.", "The surface stress is rough: in our test on one face of a metal, it went from 0.8 to 1.9 N/m with the mesh and the thickness.", "The moments are sizes, for each element's outermost atoms, however deep those lie. Each is within a sphere whose radius is about 0.4 of its atom's shortest bond, so a change in that bond at the face changes the value by that alone.", "The cut breaks 28.8 Co–Mn (2.45 Å), 21.6 Co–Co (2.83 Å), 21.6 Mn–Al (2.83 Å) and 14.4 Co–Al (2.45 Å) bonds per nm², for the two new faces together.", "The slab's two sides differ, so its energy and stress are their means, and any pair of numbers is in the order of the terminations.", "The slab is bare and stoichiometric. A learned potential (PET-OMat) chose its cut and starting positions, from which r²SCAN relaxed it, with its middle held. A reconstruction may have been missed, and no other thickness was tried.", "The remaining notes are on the crystal's structure and ground state.", "r²SCAN can give a metal moments that are too large, or that the real one lacks, and can choose the wrong order."], "values": {"mean_surface_energy_J_per_m2": 2.65, "work_function_eV": [4.1, 3.84], "mean_tensile_surface_stress_averaged_over_directions_N_per_m": -1.0, "outer_atoms_move_out_from_slab_middle_A": [{"Co": -0.11}, {"Mn": 0.06}], "moment_within_spheres_of_topmost_atoms_μB": [{"Co": 1.8, "Mn": 3.04}, {"Co": 1.41, "Mn": 3.94}], "their_moment_within_spheres_in_the_crystal_μB": [{"Co": 0.85, "Mn": 2.86}, {"Co": 0.85, "Mn": 2.86}]}, "structure": {"cell": {"a": 5.661}, "sites": [["Co", "8c", 0.25, 0.25, 0.25], ["Mn", "4a", 0, 0, 0], ["Al", "4b", 0.5, 0.5, 0.5]], "relaxed_in": "r²SCAN", "starting_structure": "a calculated one from the Materials Project", "slab": {"atoms": 16, "thickness_A": 13.1, "surface_cell": {"a": 4.0, "b": 4.0, "gamma": 120.0}}}, "ground_state": {"method": "r²SCAN", "program": "dft", "energy_above_hull_meV_per_atom": 0, "magnetic_order": "ferromagnetic"}, "notes_on_the_results": {"notes": ["Another cut of this face gives 2.65 J/m², as the mean of its two sides.", "Another cut of this face gives 2.7 J/m²."]}, "run_times": {"this_property": ["The learned potential PET-OMat, first guess at the structure, which DFT may not use (4 atoms): 8 s on 4 vCPUs (AMD EPYC).", "The learned potential PET-OMat, screening and relaxations of candidate slabs, 3 runs (at most 96 atoms): from 31 s (1 face) to 63 s (7 faces) on 16 vCPUs (AMD EPYC), summing to 2.1 min.", "r²SCAN relaxation in a fixed cell, 5 runs (spin-polarised, cell with vacuum): from 92 s (16 atoms, 81 k-points, 5 steps) to 23 min (32 atoms, 54 k-points, 7 steps) on 16 vCPUs, summing to 39 min.", "r²SCAN single point, 6 runs (spin-polarised): from 44 s (16 atoms, 196 k-points, cell with vacuum) to 6.5 min (32 atoms, 112 k-points, cell with vacuum) on 16 vCPUs (AMD EPYC), summing to 19 min.", "r²SCAN single point, 3 runs (4 atoms, spin-polarised): from 97 s (3,920 k-points) to 3.2 min (4,620 k-points) on 4 vCPUs (AMD EPYC), summing to 7.0 min.", "Together these used 16 vCPU-hours.", "These runs were for 5 cuts of its faces together."]}}